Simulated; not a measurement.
{"formula": "SiC", "space_group": "F-43m", "property": "point defect", "of": {"defect": "Fe on Si's site"}, "method": {"name": "r²SCAN supercell at one k-point, searched from several starting structures in PBEsol, corrected for its size, and set against HSE06's band edges, with the energies of the states that are stable or nearly so from a larger supercell of 144 atoms", "program": "VASP 6.6.1, with our DFT code for the band edges and the permittivity, and pydefect 0.10.1 for the correction", "known_error": "Twenty-nine levels of Ti to Cu, nearly all in tetrahedral semiconductors, were 0.2 eV from measured ones on average, but both in gaps of over 3.5 eV were 0.8 too high; formation energies were 0.5 eV off for Schottky and Frenkel pairs, nearly all in halides, and a like calculation of neutral oxygen vacancies was 0.8 eV off; those tests had no larger supercell. This method failed a later check on 3d metals on a host atom's site, though it would have passed without the cases in Ge. It missed 8 of 35 measured levels, and we allowed at most a fifth. With each missed one put at a band edge, it was off by 19% of the gap on average, and a guess of mid-gap by 23%. That leaves out 10 more, which it hadn't been run for. Of the 19 in hosts other than Ge it missed 1, and was off by 10%, against that guess's 24%."}, "notes": ["The remaining notes are on the crystal's structure and ground state.", "The gap in r²SCAN is typically 20 to 30% too narrow, by our tests."], "caution": "Some of these results are doubtful; see the notes after them.", "values": {"host_band_gap_eV": 2.23, "stable_charges": [2, 1, 0, -1], "transition_levels": [{"charges": "+2/+1", "above_valence_band_eV": 0.43, "below_conduction_band_eV": 1.8}, {"charges": "+1/0", "above_valence_band_eV": 1.01, "below_conduction_band_eV": 1.22}, {"charges": "0/-1", "above_valence_band_eV": 1.55, "below_conduction_band_eV": 0.68}], "formation_energy_with_fermi_level_at_valence_band_top_eV": {"+2": 1.81, "+1": 2.24, "0": 3.25, "-1": 4.8, "-2": 8.01}, "formation_energy_with_fermi_level_in_mid_gap_eV": 3.25, "growth_for_these_energies": {"favours_the_defect": "most", "chemical_potentials_from_elements_at_0_K_eV": {"Fe": -0.09, "Si": -0.6}, "in_equilibrium_with": ["elemental C", "solid Fe₃Si from our own calculations"]}, "unpaired_electrons": {"+2": 2, "+1": null, "0": 0, "-1": 5}, "capture_of_a_carrier": {"charge_before": 1, "captures": "electron", "zero_phonon_line_eV": 1.22, "relaxation_energy_eV": 0.24, "mean_phonon_energy_meV": 83, "huang_rhys_factor": 2.9, "classical_barrier_to_nonradiative_capture_eV": 1.03, "emission_peak_if_radiative_eV": 0.98, "emission_width_at_300_K_eV": 0.34}}, "structure": {"cell": {"a": 4.356}, "sites": [["Si", "4a", 0, 0, 0], ["C", "4c", 0.25, 0.25, 0.25]], "relaxed_in": "r²SCAN", "starting_structure": "a measured one from the Crystallography Open Database"}, "ground_state": {"method": "r²SCAN", "program": "our DFT code", "energy_above_hull_meV_per_atom": 0, "magnetic_order": "none"}, "notes_on_the_results": {"notes": ["Charges from +2 to −4 were calculated, in a supercell of 72 atoms whose images lie 9.7 Å apart. There, at one mean-value k-point, away from Γ, VASP relaxed 32 defect structures with PBEsol, and then, with r²SCAN, the best at each charge that the defect held. A relaxation stops, often at its first step in the second functional, once it is predicted to gain under 4 meV more in the first or 8 meV in the second, and that gain is counted. One that runs out of steps may have up to 50 meV left. The size correction (after Kumagai and Oba) uses a static permittivity of 9.8.", "Aligned by the mean electrostatic potential, HSE06's valence-band top lies 0.50 eV below r²SCAN's, and its conduction-band bottom 0.01 eV above r²SCAN's, whose gap is 1.72 eV with the supercell's settings. Unless it is said below, a deep level stays put while those edges move, so its depth changes by that edge's shift.", "With r²SCAN, VASP also relaxed the states that are stable or nearly so in a larger supercell, of 144 atoms whose images lie 12.7 Å apart, and corrected them likewise. That changed their energies by −0.17 eV at +2, −0.09 eV at +1, −0.01 eV at 0 and −0.02 eV at −1. The results include those changes, while the structures, the relaxation that follows a capture and any other state's energy are the first cell's. Counting from the valence-band top, the first cell alone gave (+2/+1) at 0.35 eV; (+1/0) at 0.93 eV; (0/−1) at 1.55 eV.", "At a charge of −1, with five unpaired electrons and 86% of the atoms' spin on one Fe, it has 4 C at 2.00 Å, where Si had 4 C at 1.89 Å. At a charge of 0, it has 4 C at 1.90 Å, where Si had 4 C at 1.89 Å. At a charge of +1, with one unpaired electron and 81% of the atoms' spin on one Fe, it has 4 C at 1.89 Å, where Si had 4 C at 1.89 Å. At a charge of +2, with two unpaired electrons and 84% of the atoms' spin on one Fe, it has 4 C at 1.88 Å, where Si had 4 C at 1.89 Å.", "At a charge of +1 the defect can capture an electron from the conduction-band bottom, which frees 1.22 eV. The atoms then move, by 0.5 amu^½ Å in mass-weighted distance, and give 0.24 eV to phonons, so the emission peaks at 0.98 eV. Of that relaxation, 0.11 eV is the correction for the cell's size, mostly for the ions' polarisation beyond it. The motion and its forces are only those within the cell. By the forces that set off that motion, the phonons' mean energy is 83 meV, and so the Huang–Rhys factor is 2.9. That makes the band 0.33 eV wide at half its height in the cold, and 0.34 eV at 300 K. The two states' parabolas cross 1.0 eV up, which is the classical barrier to capture without light. Any error in HSE06's gap passes into these energies. Stiff modes rule the phonons' mean energy, so the Huang–Rhys factor is a lower bound. This isn't the light of a transition within Fe's own d or f shells, which wasn't calculated. In our tests in GaN, this method's emission peaks were 0.15 to 0.9 eV too low.", "Where Fe has a partly filled d or f shell, its levels are less sure, since r²SCAN misplaces such a shell. The spin isn't settled, since in the first supercell, with three unpaired electrons the charge of +1 lies only about 0.12 eV higher than with one.", "With the Fermi level at the valence-band top, the formation energy is 11.74 eV at a charge of −3 and 15.88 eV at −4. By these runs those charges are never stable, and in a larger cell the defect may not keep them.", "The level (+2/+1) lies inside r²SCAN's own valence band, and would leave the gap if it moved with that edge to HSE06's. Only the nearest neighbours are listed, so longer bonds may be left out.", "This defect has no settled list of stable charges in HSE06, so the functionals aren't compared on those, or on whether it has donor or acceptor levels. The one level that can be compared is (+2/+1): r²SCAN and HSE06 put it 19% and 7% of the way up their gaps, and differ by 12% of the gap. Levels that aren't settled in HSE06 are left out of this comparison, and the functionals may differ more on those. These results aren't independent: the hybrid starts from r²SCAN's structures and spins and tries no other charge, and r²SCAN takes HSE06's band edges. The defect wasn't calculated in DD-RSH-CAM.", "Across a series of dopants on Si's site in this crystal, r²SCAN, HSE06 and DD-RSH-CAM mostly agree on the trend of the levels that all three give as values. Among 16 dopants, 63 pairs of those levels have the same charges and lie at least 5% of the gap apart in some functional, and all three put 58 of these pairs in the same order. That leaves out any level that one of them doesn't settle, on which they may agree less. On whether a dopant can turn positive, negative, both or neither anywhere in the gap, they agree for 14 of the 20 whose stable charges all three give."]}, "run_times": {"this_property": ["Our DFT code, r²SCAN single point (2 atoms, 432 k-points): 3 s on 4 vCPUs (AMD EPYC).", "Our DFT code, HSE06 single point with band energies (2 atoms, 432 k-points, bands at 1 k-point): 4 s on 16 vCPUs (AMD EPYC).", "Our DFT code, r²SCAN single point with band energies (2 atoms, 10×10×10 k-mesh, bands at 4 k-points): 3 s on 4 vCPUs (AMD EPYC).", "Our DFT code, r²SCAN DFPT Γ-point phonons, permittivity and Born charges with their ground state (2 atoms, 432 k-points, further k-points of its own for the field's response): 5 s on 4 vCPUs (AMD EPYC).", "pydefect, finite-size charge corrections, 40 runs: 2 to 3 s each on 4 vCPUs, summing to 86 s.", "Its runs, timed or not, include those on the perfect crystal, and any on an element, but not those behind its hull of competing phases."]}}